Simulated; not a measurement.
{"formula": "Sc2RhSn6", "space_group": "Cmmm", "property": "orbital make-up of the electronic states", "method": {"name": "r²SCAN, with Löwdin's projections of the states", "program": "our DFT code", "known_error": "In our tests on 61 crystals, our DFT code and VASP agreed within 0.05 eV on a centre and 1 point on a share nine times in ten, but another choice of orbitals often changes a share by 10 to 60% of itself, and typically moves a centre by 0.1 eV, or by 0.3 for an early metal's d and 0.7 for a metal's p."}, "notes": ["Our DFT code projects the states on free atoms' orbitals, made orthogonal by Löwdin's method, and our own script averages over energy, so counts and shares are approximate.", "A shell's centre is the mean energy of the middle 80% of its filled states, over all its element's atoms, and its marks are the means around their 10% and 90% points. Its count includes its share of the bonds, so a formally empty shell has one too.", "Energies are from the Fermi level, and states are counted down to −12 eV, or −17 for Sc 3d, Sn 5s and Sn 5p. A shell may have gaps between its marks, so its centre is a mean and needn't be a level. Weight in a distant band can pull a mark far out, and the centre too.", "Densities of states are of both spins, and are converged to about 5%, except beside narrow peaks and in dips. Those at the Fermi level are averaged over about 0.1 eV, so beside a steep edge they take in its tail.", "The rest of the states lies in shells that aren't named, such as most elements' outer s, or in no orbital, as between the atoms. Most metals' empty p shells aren't projected on, so their neighbours' counts and shares take in part of that weight.", "The d shell of Sc is wide enough to take in part of the neighbours' states, so its weight in the filled states and at the Fermi level can be too high.", "These states are calculated without spin–orbit coupling, which would split Sn 5p.", "The remaining notes are on the crystal's structure and ground state.", "r²SCAN puts grey tin, the reference for Sn, about 0.1 eV per atom too far below white tin, the metal (against the real difference in Mehl et al., arXiv:2010.07168). So a metal's formation energy can be about 0.1 eV too high for each Sn atom, as our fit to measured intermetallics also finds, with a wide scatter. That changes its energy above the hull only where elemental Sn is a competing phase."], "structure": {"cell": {"a": 4.284, "b": 22.301, "c": 4.318}, "sites": [["Sc", "4i", 0, 0.181, 0], ["Rh", "2c", 0.5, 0, 0.5], ["Sn", "4i", 0, 0.4247, 0], ["Sn", "4j", 0, 0.0754, 0.5], ["Sn", "4j", 0, 0.2952, 0.5]], "relaxed_in": "r²SCAN", "starting_structure": "a calculated one, made by putting other elements into a structure from the Materials Project or the Crystallography Open Database and relaxing it with the learned potential PET-OMat"}, "values": {"filled_shells": {"Sc 3d": {"electrons_per_atom": 1.9, "centre_eV": -1.63, "lower_mark_eV": -5.6, "upper_mark_eV": -0.3}, "Rh 4d": {"electrons_per_atom": 8.5, "centre_eV": -2.62, "lower_mark_eV": -4.8, "upper_mark_eV": -1.1}, "Sn 5s": {"electrons_per_atom": 1.4, "centre_eV": -7.42, "lower_mark_eV": -10.1, "upper_mark_eV": -2.6}, "Sn 5p": {"electrons_per_atom": 2.7, "centre_eV": -3.2, "lower_mark_eV": -7.8, "upper_mark_eV": -0.8}}, "states_at_the_fermi_level_per_eV_per_atom": 0.48, "mean_states_per_eV_per_atom_in_ranges_from_the_fermi_level": {"−1.5 to 0 eV": 0.58, "−0.3 to 0 eV": 0.46, "0 to 0.3 eV": 0.43, "0 to 1.5 eV": 0.45}, "shares_at_the_fermi_level_percent": {"Sn 5p": 45, "Sc 3d": 35, "Rh 4d": 11, "Sn 5s": 6, "the rest": 4}, "states_at_the_fermi_level_per_eV_per_atom_of_its_element": {"Sc 3d": 0.75, "Rh 4d": 0.45, "Sn 5s": 0.042, "Sn 5p": 0.32}}, "ground_state": {"method": "r²SCAN", "program": "our DFT code", "energy_above_hull_meV_per_atom": 25, "magnetic_order": "none"}, "notes_on_the_results": {"notes": ["Within 1.5 eV of the Fermi level the density of states, per eV and atom and averaged over about 0.1 eV, is highest (0.93) at the upper end of that range. Within 1.5 eV of the Fermi level it is lowest (0.25) at +0.85 eV."]}, "run_times": {"this_property": ["Our DFT code, r²SCAN single point with density of states (9 atoms, 648 k-points, 3,840-point k-mesh for the density of states): 40 s on 16 vCPUs (AMD EPYC)."]}}